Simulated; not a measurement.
{"formula": "V2Sb", "space_group": "I4/mmm", "property": "altermagnetism and spin splitting", "method": {"name": "r²SCAN", "program": "dft", "known_error": "Its classing of a given order agreed with a second analysis for all 137 antiferromagnets in our tests, so it is as sure as the calculated order and structure."}, "notes": ["In the calculated order, spins are opposed in all of the V1–V2 pairs at 2.64 Å and in none of the V1–V1 pairs at 2.93 Å. An element's sites are numbered as they come in the structure. The real crystal's pattern can be another.", "The values leave out spin–orbit coupling.", "The remaining notes are on the crystal's structure and ground state.", "r²SCAN can give a metal moments that are too large, or that the real one lacks, and can choose the wrong order.", "r²SCAN's large moments on V made several metals' volumes over 5% too large in our tests."], "values": {"is_altermagnet": false, "largest_spin_moment_within_a_sphere_μB": 1.8, "best_other_order_less_best_altermagnet_meV_per_magnetic_atom": -95}, "structure": {"cell": {"a": 4.138, "c": 12.77}, "sites": [["V", "4c", 0, 0.5, 0], ["V", "4e", 0, 0, 0.1283], ["Sb", "4e", 0, 0, 0.3515]], "relaxed_in": "r²SCAN", "starting_structure": "a calculated one from the Open Quantum Materials Database"}, "ground_state": {"method": "r²SCAN", "program": "dft", "energy_above_hull_meV_per_atom": 0, "magnetic_order": "antiferromagnetic"}, "notes_on_the_results": {"notes": ["It isn't an altermagnet, since a translation takes one spin's atoms to the other's, which makes the two spins' bands the same at every k-point. Of the orders that were searched, the best altermagnet lies 95 meV per V higher. That compares the best order of each sort on the structure and k-points of the search's rougher runs, and so leaves out what each gains by relaxing."]}}